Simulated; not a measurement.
{"formula": "Ag3ZnGa", "space_group": "C2/m", "property": "orbital make-up of the electronic states", "method": {"name": "r²SCAN, with Löwdin's projections of the states", "program": "our DFT code", "known_error": "In our tests on 61 crystals, our DFT code and VASP agreed within 0.05 eV on a centre and 1 point on a share nine times in ten, but another choice of orbitals often changes a share by 10 to 60% of itself, and typically moves a centre by 0.1 eV, or by 0.3 for an early metal's d and 0.7 for a metal's p."}, "notes": ["Our DFT code projects the states on free atoms' orbitals, made orthogonal by Löwdin's method, and our own script averages over energy, so counts and shares are approximate.", "A shell's centre is the mean energy of the middle 80% of its filled states, over all its element's atoms, and its marks are the means around their 10% and 90% points. Its count includes its share of the bonds, so a formally empty shell has one too.", "In our tests against measurement (in arXiv:1505.05245 and arXiv:2007.11150), r²SCAN put the d states of Zn and Cd 1.6 to 3.2 eV too high.", "Energies are from the Fermi level, and states are counted down to −12 eV, or −17 for Zn 3d, Ga 4s and Ga 4p. A shell may have gaps between its marks, so its centre is a mean and needn't be a level. Weight in a distant band can pull a mark far out, and the centre too.", "Densities of states are of both spins, and are converged to about 5%, except beside narrow peaks and in dips. Those at the Fermi level are averaged over about 0.1 eV, so beside a steep edge they take in its tail."], "caution": "Some of these results are doubtful; see the notes after them.", "values": {"filled_shells": {"Ag 4d": {"electrons_per_atom": 9.8, "centre_eV": -5.02, "lower_mark_eV": -6.3, "upper_mark_eV": -3.9}, "Zn 3d": {"electrons_per_atom": 10.0, "centre_eV": -7.68, "lower_mark_eV": -8.1, "upper_mark_eV": -6.9}, "Ga 4s": {"electrons_per_atom": 1.3, "centre_eV": -6.5, "lower_mark_eV": -9.4, "upper_mark_eV": -1.5}, "Ga 4p": {"electrons_per_atom": 2.5, "centre_eV": -3.41, "lower_mark_eV": -7.5, "upper_mark_eV": -0.5}}, "states_at_the_fermi_level_per_eV_per_atom": 0.28, "mean_states_per_eV_per_atom_in_ranges_from_the_fermi_level": {"−1.5 to 0 eV": 0.3, "−0.3 to 0 eV": 0.29, "0 to 0.3 eV": 0.28, "0 to 1.5 eV": 0.25}, "shares_at_the_fermi_level_percent": {"Ga 4p": 33, "Ag 4d": 9, "Ga 4s": 5, "the rest": 52}, "states_at_the_fermi_level_per_eV_per_atom_of_its_element": {"Ag 4d": 0.044, "Zn 3d": 0.004, "Ga 4s": 0.075, "Ga 4p": 0.46}}, "structure": {"cell": {"a": 8.186, "b": 5.175, "c": 9.201, "beta": 116.5}, "sites": [["Ag", "4i", 0.0659, 0, 0.2798], ["Ag", "4i", 0.2838, 0, 0.7226], ["Ag", "4i", 0.3321, 0, 0.1625], ["Zn", "4g", 0, 0.2494, 0], ["Ga", "4h", 0, 0.2647, 0.5]], "relaxed_in": "r²SCAN", "starting_structure": "a calculated one from the Alexandria database"}, "ground_state": {"method": "r²SCAN", "program": "our DFT code", "energy_above_hull_meV_per_atom": 85, "magnetic_order": "none"}, "notes_on_the_results": {"notes": ["Within 1.5 eV of the Fermi level the density of states, per eV and atom and averaged over about 0.1 eV, is highest (0.33) at −0.75 eV. Within 1.5 eV of the Fermi level it is lowest (0.20) at the upper end of that range.", "The rest of the states lies in shells that aren't named, such as most elements' outer s, or in no orbital, as between the atoms. At the Fermi level it is so large that the named shells are a poor description. Most metals' empty p shells aren't projected on, so their neighbours' counts and shares take in part of that weight.", "The remaining notes are on the crystal's structure and ground state.", "The crystal's relaxation moved far from the starting structure.", "The crystal's structure is within 0.1 Å of space group Fmmm."]}, "run_times": {"this_property": ["Our DFT code, r²SCAN single point with density of states (10 atoms, 9×9×9 k-mesh, 16×16×16 k-mesh for the density of states): 1.8 min on 16 vCPUs (Intel Xeon)."]}}